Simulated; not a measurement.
{"series": "A molecule breaks one of a surface atom's bonds (the etchant: H₂O₂; the proton's relay: none; the surface: Si(100)-(2×1), with one H on each dimer atom; the site: 1; the bond: to *SiH (a dimer bond); the atom's end groups: H; the atom's bonds to the solid: 3)", "what_changes": "the strain, in %", "about": "These values are gathered from the members' own records, and the series may have further members that aren't given here. A pair of members is compared in the methods that have both. The methods disagree on it if two put it in opposite orders, each by more than any stated margin, and it's otherwise too close to tell if one is within that margin. Signs are counted likewise. A percentage is null where the mean size is within the margin. Agreement between methods doesn't show that they're right.", "quantities": [{"quantity": "the reaction energy, in eV", "methods_and_checks": ["Plane-wave PAW DFT on slabs in VASP 6.6.1, with no zero-point terms. A learned potential proposed the structures, r²SCAN+rVV10 converged them, and any other method is a single point on those. Where 17 saddles from the same search were set against experiments, mostly for small molecules on silicon and metals, r²SCAN+rVV10's energy from the gas was off by 0.38 eV on average (70% of their mean size), and too low in 16. Against seven measured activation energies of eliminations from silanes, halodisilanes and germanes in the gas, r²SCAN+rVV10 with zero-point terms was off by 0.18 eV on average (8%), and missed our mark on the changes between like reactions (0.28 eV off, or about 100% of their mean size). On those molecules ωB97M-V (7%) and CCSD(T) (5%) met our marks. The highest step of one atom's removal didn't predict the measured activation energies of eight whole etches of Si and SiO₂, and missed our mark. Three of those, all by halogens or their atoms, had a stage for which no path to a stable product was found, and the other five were off by 0.8 eV on average (about 80%). These checks, and any counts of repeated searches, are from calculations in our DFT code, another code. The quickest 26 of 28 steps that were searched afresh in both codes had the same sort of outcome, though in one a search found only a part of the path. Their r²SCAN+rVV10 barriers and other energies differed by a mean 0.018 eV (under 2%), and by at most 0.05 eV but for two reaction energies (0.13 and 0.28 eV), whose searches probably found different products. The other 2 weren't compared. RPBE has no dispersion term, so can put a state that dispersion binds, as it does a large adsorbed molecule, far too high. The methods' agreement is therefore also counted without it."], "members": [{"member": "-2", "note": "Its own record lists a doubt. A search for the etchant's first reaction there has a record of its own.", "r²SCAN+rVV10": -5.24, "HSE06-D3(BJ)": -5.09, "rev-vdW-DF2": -4.92, "RPBE": -4.27}, {"member": "2", "note": "Its own record lists a doubt. A search for the etchant's first reaction there has a record of its own.", "r²SCAN+rVV10": -5.34, "HSE06-D3(BJ)": -5.19, "rev-vdW-DF2": -5.02, "RPBE": -4.41}], "agreement": {"margin": 0.03, "all methods but RPBE": {"on_each_member's_sign": {"agree": 2, "disagree": 0}, "on_each_pair's_order": {"agree": 1, "disagree": 0}}, "all methods": {"on_each_member's_sign": {"agree": 2, "disagree": 0}, "on_each_pair's_order": {"agree": 1, "disagree": 0}}, "HSE06-D3(BJ) against r²SCAN+rVV10": {"on_each_member's_sign": {"agree": 2, "disagree": 0}, "on_each_pair's_order": {"agree": 1, "disagree": 0}, "mean_difference": 0.15, "mean_absolute_difference_as_percent_of_the_mean_size": 2.8, "mean_absolute_difference_in_changes_between_members_as_percent_of_their_mean_size": 0.0}, "rev-vdW-DF2 against r²SCAN+rVV10": {"on_each_member's_sign": {"agree": 2, "disagree": 0}, "on_each_pair's_order": {"agree": 1, "disagree": 0}, "mean_difference": 0.32, "mean_absolute_difference_as_percent_of_the_mean_size": 6.0, "mean_absolute_difference_in_changes_between_members_as_percent_of_their_mean_size": 0.0}, "RPBE against r²SCAN+rVV10": {"on_each_member's_sign": {"agree": 2, "disagree": 0}, "on_each_pair's_order": {"agree": 1, "disagree": 0}, "mean_difference": 0.95, "mean_absolute_difference_as_percent_of_the_mean_size": 18.0, "mean_absolute_difference_in_changes_between_members_as_percent_of_their_mean_size": 40.0}}}]}